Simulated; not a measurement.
{"formula": "Fr5O6At", "space_group": "C2/m", "property": "spin–orbit splittings at the band edges", "method": {"name": "r²SCAN with spin–orbit coupling", "program": "dft", "known_error": "In our tests on 11 semiconductors with no atom heavier than tellurium, r²SCAN's split-off energies were typically 5% under the measured ones (in Carrier and Wei, arXiv:cond-mat/0403409), while its gaps are usually too narrow, and its spin splittings have had only one test against measurement (Sakano et al., arXiv:1205.3005)."}, "notes": ["The bands, and so the gap, were made self-consistent with spin–orbit coupling, with no atom moved.", "The crystal has an inversion, which with time reversal keeps every level twofold, so no band's spins are split.", "Coordinates of k are in the reciprocal axes of the conventional cell.", "The remaining notes are on the crystal's structure and ground state.", "Nearly all the compounds of At and Fr from which the hull is built are copies of like elements' compounds, so a missing competing phase is likelier than usual.", "Spin–orbit coupling, left out unless a result names it, is strong in At. In our r²SCAN tests it raised four astatides' formation energies by 0.2 eV per At atom, lowered KAtF₄'s by as much, and narrowed the astatides' gaps by up to 0.9 eV.", "The gap in r²SCAN+rVV10 is typically 20 to 30% too narrow, by our tests."], "values": {"r²SCAN_gap_without_the_coupling_eV": 1.33, "r²SCAN_gap_with_the_coupling_eV": 1.36, "valence_top_at": "zone-boundary point k = (0, 0, 0.5)", "conduction_bottom_at": "Γ", "valence_spin_splitting_meV": 0, "valence_spin_splitting_coefficient_α_eV_Å": 0, "conduction_spin_splitting_meV": 0, "conduction_spin_splitting_coefficient_α_eV_Å": 0}, "structure": {"cell": {"a": 7.251, "b": 12.526, "c": 6.911, "beta": 109.46}, "sites": [["Fr", "2a", 0, 0, 0], ["Fr", "4g", 0, 0.3314, 0], ["Fr", "4h", 0, 0.1665, 0.5], ["O", "4i", 0.3371, 0, 0.6891], ["O", "8j", 0.1734, 0.3864, 0.6763], ["At", "2d", 0, 0.5, 0.5]], "relaxed_in": "r²SCAN+rVV10", "starting_structure": "a guess, made by putting other elements into another crystal's structure, with its cell estimated from like compounds, by learned potentials and a fit to DFT's volumes"}, "ground_state": {"method": "r²SCAN+rVV10", "program": "dft", "energy_above_hull_meV_per_atom": 0, "magnetic_order": "none"}, "notes_on_the_results": {"notes": ["Without the coupling, the valence edge at the zone-boundary point k = (0, 0, 0.5) has three levels within 180 meV. With it, the second pair of levels there lies 121 meV lower than the first, and the third 200 meV lower. The closest fit to one threefold level has a split-off energy of 75 meV. That doesn't count as a value, since unrelated levels can fit an energy so far under their spread by chance.", "Without the coupling, the conduction edge isn't a threefold level that lies clear of the other bands, so it gets no split-off energy."]}, "run_times": {"this_property": ["r²SCAN single point, 2 runs (12 atoms): 21 s (36 k-points) and 61 s (150 k-points) on 4 vCPUs (Intel Xeon).", "r²SCAN single point with band energies (12 atoms, 36 k-points, bands at 83 k-points): 27 s on 16 vCPUs (Intel Xeon).", "r²SCAN single point with band energies, 2 runs (12 atoms, 36 k-points): 21 s (bands at 11 k-points) and 28 s (bands at 21 k-points) on 4 vCPUs (Intel Xeon).", "r²SCAN+SOC single point with band energies (12 atoms, 36 k-points, with a search for the band edges over many further k-points): 4.5 min on 16 vCPUs (AMD EPYC).", "Together these used 88 vCPU-minutes."]}}